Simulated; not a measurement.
{"formula": "AcInO2Se", "space_group": "P2_1/m", "property": "electric field gradients and quadrupole couplings", "method": {"name": "r²SCAN", "program": "dft", "known_error": "In our tests on 74 crystals, 83 quadrupole couplings of various elements lay typically 10% from the measured ones, and within 25% four times in five, though small ones can be far off."}, "notes": ["The gradients are for atoms at rest. Vzz is the tensor's principal value of largest size. A coupling is the size of eQVzz/h, for the isotope's tabulated quadrupole moment Q (Stone, IAEA, INDC(NDS)-0833, 2021). A site's number counts its element's sites in the structure's order.", "Spin–orbit coupling is left out, which can move the gradients at and beside In. In our tests it moved some heavy elements' by next to nothing, and Bi's in Bi₂Se₃ by over half.", "We haven't compared a gradient at Ac with measurement, so the known error doesn't cover it.", "The remaining notes are on the crystal's structure and ground state.", "The gap of an oxide of Zn, Cd, In or tetravalent Sn in r²SCAN is often half the real one."], "values": {"sites": {"In": {"Vzz_1e21_V_per_m2": -11.1, "asymmetry": 0.76, "Vzz_axis": "towards a neighbouring O", "isotope": "115In", "quadrupole_coupling_size_MHz": 207, "highest_NQR_line_MHz": 32.8}, "Ac": {"Vzz_1e21_V_per_m2": 17.2, "asymmetry": 0.42}, "O1": {"Vzz_1e21_V_per_m2": -4.89, "asymmetry": 0.18, "isotope": "17O", "quadrupole_coupling_size_MHz": 3.02, "highest_NQR_line_MHz": 0.902}, "O2": {"Vzz_1e21_V_per_m2": 4.89, "asymmetry": 0.32, "isotope": "17O", "quadrupole_coupling_size_MHz": 3.03, "highest_NQR_line_MHz": 0.891}, "Se": {"Vzz_1e21_V_per_m2": 22.7, "asymmetry": 0.2}}}, "structure": {"cell": {"a": 6.812, "b": 4.307, "c": 7.854, "beta": 93.58}, "sites": [["In", "2e", 0.1014, 0.25, 0.1403], ["Ac", "2e", 0.2182, 0.25, 0.6195], ["O", "2e", 0.0112, 0.25, 0.8805], ["O", "2e", 0.9572, 0.25, 0.3742], ["Se", "2e", 0.4527, 0.25, 0.2624]], "relaxed_in": "r²SCAN", "starting_structure": "a calculated one from the Alexandria database"}, "ground_state": {"method": "r²SCAN", "program": "dft", "energy_above_hull_meV_per_atom": 55, "magnetic_order": "none"}, "notes_on_the_results": {"notes": ["By Löwdin's projections, In's p orbital along the axis of Vzz holds 0.44 electrons, and the two across it 0.41 each on average. These counts move charge from anions to cations, so they compare only between sites with like neighbours, and to about 0.03 electron. In our tests an imbalance of under 0.2 electron followed the gradient poorly."]}, "run_times": {"this_property": ["r²SCAN single point with electric field gradients (10 atoms, 168 k-points): 23 s on 4 vCPUs (Intel Xeon).", "r²SCAN single point (10 atoms, 168 k-points): 31 s on 4 vCPUs (Intel Xeon).", "Together these used 3.6 vCPU-minutes."]}}